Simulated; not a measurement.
{"reaction": "[InMe2Et]2 → 2 InMe2Et", "what": "Splitting the dimer of ethyldimethylindium, in the gas", "ligands": {"Me": "methyl", "Et": "ethyl"}, "about": "Each species is calculated as one uncharged molecule in vacuum, in its lowest form found, whatever its form in a real solid, liquid or vapour. Molecules are chosen to fill series, and some have never been made.", "series": ["Splitting the dimer of MMe2Et, in the gas", "Splitting the dimer of InEtZ2, in the gas", "Splitting the dimer of InMe2Z, in the gas"], "method": {"program": "The DFT code, in Gaussian basis sets, with all electrons and scalar relativity (X2C).", "structures": "Shapes, conformers and spins were searched with the learned potential OrbMol-v2. The lowest few of each spin were then relaxed in PBE0-D3(BJ), which also gave the harmonic vibrations. That used x2c-TZVPPall on C and H, and the energies' basis on other atoms.", "energies": "Single points on those structures, each with a search for lower electronic states, in x2c-TZVPPall (quadruple zeta from K on) with added diffuse functions, and with no counterpoise correction. Open shells are unrestricted, and so is a singlet where that lowers it. Each species has the spin that is lowest in ωB97M-V, which is the main method. ωB97M(2) is a double hybrid.", "CCSD(T)": "On restricted Hartree–Fock orbitals, in x2c-TZVPPall, plus MP2's change on going to x2c-QZVPPall with added diffuse functions. Hf to Hg instead have cc-pwCVTZ-PP and cc-pwCVQZ-PP, with core potentials. The valence is correlated, with any shells just under it, and the rest is frozen. It isn't extrapolated to a complete basis.", "thermal_terms": "An ideal gas at 1 bar, of rigid rotors with PBE0-D3(BJ)'s unscaled harmonic vibrations. The entropy of modes under about 100 cm⁻¹ is damped by Grimme's formula. Only one conformer counts, so entropies and free energies of floppy molecules are rough. All the methods share these terms, and the spin–orbit shift.", "charges_and_bond_orders": "Intrinsic charges and spin populations come from the DFT code's own form of intrinsic atomic orbitals, and bond orders are Wiberg–Mayer indices in similar orbitals.", "spin_orbit_coupling": "Its shift is that of self-consistent two-component PBE0, in a triple-zeta basis with spin–orbit core potentials on heavy atoms. A light degenerate radical has its first-order lowering instead, and a free F, Cl or Br atom has its hydride's shift plus that lowering (an atom's from the DFT code's built-in PBE atom)."}, "check_against_measurements": "On 20 measured enthalpies of splitting dimers (halides of Li, Na, K, Al, Ga, In, Sn and Fe, and Al2Me6), ωB97M-V is off by a mean of 5 kJ/mol (3.1%), and passes the marks that were set beforehand. Its changes between like molecules are 14% off, and 28 of the 28 clear ones have the right sign. The other methods' mean errors are PBE0-D3(BJ) 3.7%, r²SCAN-D4 3.7%, ωB97M(2) 2.9%, CCSD(T) 1.5% on 12. CCSD(T)'s leaves out 2 cases with a free Cu atom or opposed spins, withheld by a rule made after this check showed that such values can be far off.", "check_of_the_search": "Of 139 random reactions that were searched again, with 2.5 times the effort and other random starts, 0 of 263 species and 2 of 32 saddles came out over 4 kJ/mol lower. The largest fall in a barrier was 41 kJ/mol (13%). The reaction enthalpies moved by a mean of 0.1 kJ/mol (0.04%). That leaves out 1 whose repeat hadn't ended.", "products_less_reactants": {"enthalpy_at_298_K_kJ_per_mol": {"ωB97M-V": 43.1, "PBE0-D3(BJ)": 39.5, "r²SCAN-D4": 45.4, "ωB97M(2)": 41.2, "CCSD(T)": 43.1}, "agreement": "The 5 values agree on its sign. They span 6 kJ/mol, or 14% of ωB97M-V's.", "its_parts_kJ_per_mol": {"ωB97M-V electronic energy": 49.4, "spin–orbit shift": -0.3, "PBE0-D3(BJ) zero-point energy": -6.6, "heating to 298 K": 0.6}, "PBE0-D3(BJ)_entropy_at_298_K_J_per_mol_K": 231, "ωB97M-V_Gibbs_energy_at_1_bar_kJ_per_mol": {"298 K": -26, "500 K": -73, "700 K": -119}, "D3(BJ)_dispersion's_part_of_PBE0's_value_kJ_per_mol": 29.9}, "ceilings_on_the_rate": {"method": "A rough ceiling, as no path was searched: the equilibrium constant, times the rate at which the two products would rejoin if every collision of hard spheres 5 Å across did so, and at most kT/h. A barrier to rejoining, a change of spin or the need to line up makes the real rate lower, perhaps by powers of ten. It's the forward rate alone, in the high-pressure limit, so a small molecule at a reactor's pressure can be far slower, and a surface far faster. The rates aren't checked against measurements, and an error of 10 kJ/mol changes one 8-fold at 300 °C. The methods share their entropies, whose error can be tenfold too, and isn't in the spread.", "200 °C": "In every method it's at the cap that kT/h sets, 10^13.0 per s, so the energies don't limit it.", "300 °C": "In every method it's at the cap that kT/h sets, 10^13.1 per s, so the energies don't limit it.", "400 °C": "In every method it's at the cap that kT/h sets, 10^13.1 per s, so the energies don't limit it."}, "species": [{"species": "[InMe2Et]2", "name": "ethyldimethylindium dimer", "formula": "C8H22In2", "spin": "singlet", "starts_relaxed": {"by the learned potential": 64, "by DFT, until clearly higher": 3}, "in_PBE0-D3(BJ)": {"bonds_to_the_centre": [{"ligand": "Me", "count": 2, "distances_Å": {"In–C": 2.156}, "bond_order": 0.86, "relaxed_force_constant_N_per_m": 190, "ligand's_intrinsic_charge_e": -0.31}, {"ligand": "Me", "count": 2, "binds": "bridging", "distances_Å": {"In–C": [2.257, 2.683]}, "sum_of_those_bonds'_orders": 0.86, "ligand's_intrinsic_charge_e": -0.31}, {"ligand": "Et", "count": 2, "distances_Å": {"In–C": 2.168}, "bond_order": 0.84, "relaxed_force_constant_N_per_m": 183, "ligand's_intrinsic_charge_e": -0.3}], "angles_degrees": {"C–In–C": [95, 97, 104, 112, 113, 128]}, "distance_between_the_centres_Å": 3.066, "bond_order_between_the_centres": 0.16, "centre's_charge_e": {"intrinsic": 0.91, "Bader": 1.24}, "dipole_moment_D": 0.01, "highest_filled_level_eV": -6.72, "orbital_gap_eV": 6.24, "zero_point_energy_kJ_per_mol": 711.6, "entropy_at_298_K_J_per_mol_K": 625, "strongest_harmonic_infrared_bands_[cm⁻¹,km/mol]": [[569, 206], [694, 89], [733, 108], [3025, 114], [3086, 91]], "atoms_Å": "In 0.000 0.000 0.000; C 0.906 -1.956 0.055; H 0.143 -2.729 0.160; H 1.455 -2.141 -0.870; H 1.603 -2.032 0.889; C 1.501 1.685 -0.069; H 1.704 1.515 -1.135; H 2.464 1.571 0.430; H 1.168 2.722 -0.005; C -2.379 1.953 -0.531; C -1.903 0.551 -0.881; H -2.512 2.079 0.546; H -3.338 2.192 -1.002; H -1.664 2.715 -0.853; H -2.638 -0.197 -0.571; H -1.799 0.439 -1.964; In 0.613 1.722 2.462; C -0.296 3.677 2.406; H 0.465 4.452 2.312; H -0.855 3.858 3.326; H -0.985 3.754 1.566; C -0.885 0.034 2.529; H -1.090 0.210 3.593; H -1.848 0.142 2.028; H -0.550 -1.003 2.471; C 2.987 -0.232 3.004; C 2.517 1.175 3.342; H 3.117 -0.368 1.928; H 3.946 -0.470 3.475; H 2.271 -0.989 3.334; H 3.251 1.918 3.023; H 2.417 1.297 4.425"}}, {"species": "InMe2Et", "name": "ethyldimethylindium", "formula": "C4H11In", "spin": "singlet", "starts_relaxed": {"by the learned potential": 24, "by DFT, until clearly higher": 2}, "in_PBE0-D3(BJ)": {"bonds_to_the_centre": [{"ligand": "Me", "count": 2, "distances_Å": {"In–C": 2.166}, "bond_order": 0.85, "relaxed_force_constant_N_per_m": 184, "ligand's_intrinsic_charge_e": -0.33}, {"ligand": "Et", "count": 1, "distances_Å": {"In–C": 2.176}, "bond_order": 0.83, "relaxed_force_constant_N_per_m": 177, "ligand's_intrinsic_charge_e": -0.32}], "angles_degrees": {"C–In–C": [119, 122]}, "centre's_charge_e": {"intrinsic": 0.99, "Bader": 1.22}, "dipole_moment_D": 0.18, "highest_filled_level_eV": -6.61, "orbital_gap_eV": 5.73, "zero_point_energy_kJ_per_mol": 352.5, "entropy_at_298_K_J_per_mol_K": 428, "strongest_harmonic_infrared_bands_[cm⁻¹,km/mol]": [[492, 43], [503, 43], [684, 50], [732, 70], [3025, 62]], "atoms_Å": "In 0.000 0.000 0.000; C -1.042 0.073 1.897; H -1.972 -0.495 1.821; H -0.445 -0.356 2.702; H -1.303 1.100 2.156; C -0.718 1.199 -1.656; H -0.964 2.208 -1.322; H -1.629 0.755 -2.063; H 0.019 1.260 -2.456; C 2.477 -1.047 -1.609; C 1.740 -1.273 -0.296; H 2.862 -0.027 -1.687; H 3.331 -1.722 -1.726; H 1.825 -1.202 -2.472; H 2.407 -1.127 0.559; H 1.392 -2.308 -0.220"}}], "notes_on_the_results": {"remarks": ["The dimer is bridged by 2 Me."]}, "run_times": ["search over shapes, conformers and spins, with the learned potential OrbMol-v2, 2 runs (16 to 32 atoms): 80 to 815 s each on 4 vCPUs (AMD EPYC).", "PBE0-D3(BJ) relaxations and vibrations, in the DFT code (32 atoms): 1,115 s on 16 vCPUs (AMD EPYC).", "single points in four functionals, with PBE0's charges and bond orders, in the DFT code (32 atoms): 140 s on 16 vCPUs (AMD EPYC).", "PBE0-D3(BJ) relaxations and vibrations, in the DFT code (16 atoms): 161 s on 8 vCPUs (AMD EPYC).", "single points in four functionals, with PBE0's charges and bond orders, in the DFT code (16 atoms): 92 s on 8 vCPUs (AMD EPYC).", "PBE0 single points without and with spin–orbit coupling, in the DFT code (32 atoms): 24 s on 16 vCPUs (AMD EPYC).", "CCSD(T) in a triple-zeta basis, and MP2 in a quadruple-zeta one, in the DFT code (32 atoms): 68 s on one H200.", "PBE0 single points without and with spin–orbit coupling, in the DFT code (16 atoms): 14 s on 4 vCPUs (AMD EPYC).", "CCSD(T) in a triple-zeta basis, and MP2 in a quadruple-zeta one, in the DFT code (16 atoms): 131 s on 16 vCPUs (AMD EPYC)."]}